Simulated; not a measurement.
{"formula": "Au8AlGe2", "space_group": "Immm", "property": "optical response and colour of a metal", "method": {"name": "r²SCAN", "program": "dft", "known_error": "In our tests on 21 metals, its reflectance near 633 nm missed the measured one by 4 percentage points in the median, but by 19 to 28 in copper, TiN and AuAl₂, and in an earlier test by 38 in VN."}, "notes": ["The spectrum is that of independent particles, without local fields or spin–orbit coupling. The free electrons' damping isn't calculated, but taken as 0.1 eV. The transitions between bands are smeared by 0.1 eV, and their lifetimes, which would smooth peaks and dips, are left out.", "A reflectance is a flat surface's at normal incidence, and the colour is that of its mirror reflection in daylight. They and ε are means over polarisations. The film is free-standing and has that mean ε, and the sunlight is AM1.5G. The sphere is far smaller than the wavelength, and a value for a range is a mean over photon energy.", "r²SCAN puts the filled d bands of Au too high, so any transitions from them begin too low, in a true metal by some tenths of an eV.", "The lowest plasmon is taken as the first energy at which ε₁ rises through zero with an ε₂ under 2, or under 5 if that zero is sharp."], "values": {"unscreened_plasma_energy_of_free_electrons_eV": 5.09, "least_unscreened_plasma_energy_over_polarisations_eV": 4.18, "polarisation_of_plasmon_and_onset": "along a", "lowest_plasmon_eV": null, "interband_onset_eV": null, "reflectance_percent": {"450 nm": 66, "550 nm": 70, "633 nm": 69, "650 nm": 70}, "permittivity_at_633_nm": {"ε1": -14, "ε2": 22}, "interband_ε2": {"0.5 eV": 106, "0.75 eV": 77, "1 eV": 66, "1.25 eV": 42, "1.5 eV": 33, "2 eV": 22, "3 eV": 9.9, "5 eV": 5.6}, "plasmonic_quality_−ε1/ε2_at_633_nm": 0.61, "colour_CIELAB": {"L*": 87, "a*": -1, "b*": 3, "C*": 3}, "sunlight_absorbed_by_an_opaque_piece_percent": 27, "daylight_through_a_10_nm_film_percent": 20, "width_of_hyperbolic_range_eV": 0.0, "absorption_of_a_small_sphere_in_water_um2_per_um3": {"400 to 700 nm": 15, "700 to 1350 nm": 3.0}, "mean_interband_ε2_from_800_to_2500_nm": 62}, "structure": {"cell": {"a": 3.596, "b": 8.495, "c": 13.059}, "sites": [["Au", "4g", 0, 0.2299, 0], ["Au", "4i", 0, 0, 0.156], ["Au", "8l", 0, 0.2035, 0.3278], ["Al", "2b", 0, 0.5, 0.5], ["Ge", "4j", 0.5, 0, 0.3902]], "relaxed_in": "r²SCAN", "starting_structure": "a calculated one from the Alexandria database"}, "ground_state": {"method": "r²SCAN", "program": "dft", "energy_above_hull_meV_per_atom": 102, "magnetic_order": "none"}, "notes_on_the_results": {"notes": ["The free electrons' plasma energy is 5.09 eV (5.9 along a, 5.1 along b and 4.2 along c). The plasmon is given for light polarised along a, where the crystal conducts best. That polarisation's ε₁ first rises through zero at 7.19 eV, but with an ε₂ of 3.9 that is too damped to count as a plasmon. With such a loss a zero counts only if its width is under a fifth of its energy, and this one's width is more than that energy. That polarisation has no plasmon up to 21 eV.", "For light polarised along a, the ε₂ of the transitions between bands is already over 1 at 0.3 eV, the lowest energy that is looked at, so no onset is given.", "At 633 nm, depending on the polarisation, it reflects 73% along a, 70% along b and 65% along c, a contrast of 9 points by the unrounded values.", "The absorption of a small sphere of it in water has no strong, clear peak between 0.5 and 5 eV, but rises to 86 μm² per μm³ by 5 eV. The sphere's plasmon needs ε₁ near −3.5 and a small ε₂.", "From 0.47 eV to 0.65 eV, ε₁ is negative for one polarisation and positive for another, and that is the widest of several such stretches. But to count as hyperbolic it has to be larger in size than ε₂ in both, and no such range is 0.05 eV wide. Within that stretch it comes nearest at 0.55 eV, where ε is −131 + 117i along a, −53 + 122i along b and 8.4 + 105i along c."]}, "run_times": {"this_property": ["r²SCAN single point with independent-particle optics (11 atoms, 288 k-points, 72-point k-mesh for the optics, 152 bands, k·p interpolation between the k-points): 2.0 min on 4 vCPUs (AMD EPYC)."]}}